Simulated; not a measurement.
{"formula": "MnFeRuAs", "space_group": "F-43m", "property": "magnetic moments under pressure", "method": {"name": "r²SCAN, from cells of slightly less and more volume with the shape and atoms relaxed, at 0 K", "program": "dft", "known_error": "In our tests of r²SCAN on three strongly magnetic metals, the net moment's fall with pressure was within 12% of the measured one in two of them, but three times too small in YFe₂, and in 29 crystals whose d ln m/d ln V was 1 or more, another meta-GGA found no magnetic order in half, and typically differed by a factor of two in the rest."}, "notes": ["The remaining notes are on the crystal's structure and ground state.", "r²SCAN puts the magnetic metals Cr, Fe and Co too low in energy beside many of their compounds, so one that has been made can seem unstable, most of all where that element is among its competing phases.", "r²SCAN can give a metal moments that are too large, or that the real one lacks, and can choose the wrong order."], "caution": "The crystal's structure or ground state is in some doubt; see the notes after the results.", "values": {"log_moment_slope_with_log_volume": 1.18, "hydrostatic_bulk_modulus_GPa": 170}, "structure": {"cell": {"a": 5.904}, "sites": [["Mn", "4a", 0, 0, 0], ["Fe", "4c", 0.25, 0.25, 0.25], ["Ru", "4d", 0.75, 0.75, 0.75], ["As", "4b", 0.5, 0.5, 0.5]], "relaxed_in": "r²SCAN", "starting_structure": "a calculated one from the Open Quantum Materials Database"}, "ground_state": {"method": "r²SCAN", "program": "dft", "energy_above_hull_meV_per_atom": 233, "magnetic_order": "antiferromagnetic"}, "notes_on_the_results": {"notes": ["With 2% less and more volume (steps of 0.02 in ln V), and the shape and atoms relaxed, in the same magnetic order, the pressure changes by +3.63 and −3.16 GPa, which is a bulk modulus of 170 GPa.", "The integral of the spin density's size, which is 1.47 μB per atom, changes by −2.30% when squeezed and by +2.43% when stretched, so d ln m/d ln V is 1.18.", "The remaining notes are on the crystal's structure and ground state.", "In its magnetic order, a distortion strains the crystal by up to 1.5% and shifts atoms by up to 0.05 Å, which is averaged out in the structure that is given."]}, "run_times": {"this_property": ["r²SCAN relaxation in a fixed cell, 5 runs (8 atoms, 864 k-points, spin-polarised): from 12 s to 24 s (both of those: 4 steps) on 16 vCPUs, summing to 94 s."]}}